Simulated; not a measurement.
{"formula": "CaAgSb", "space_group": "F-43m", "property": "effective masses", "method": {"name": "r²SCAN+rVV10 without spin–orbit coupling or phonons, as the bare bands' conductivity masses, averaged over each edge's carriers at 300 K", "program": "The DFT code and BoltzTraP2 26.3.1", "known_error": "In our tests against HSE06 with spin–orbit coupling, r²SCAN's mean masses were 8% off for the electrons of 12 semiconductors and 13% off for the holes of nine, which were mostly too light."}, "notes": ["The distance to the next band is the least at one k-point, among the states within 0.1 eV of the edge.", "Spin–orbit coupling on its heavy atoms can change the masses markedly.", "Spin–orbit coupling splits a degenerate valence top, and in our tests on nine cubic crystals made the holes' density-of-states mass 1.8 times lighter.", "The remaining notes are on the crystal's structure and ground state.", "With spin–orbit coupling a gap in r²SCAN+rVV10 is usually too narrow, so it needn't be nearer the real one than the gap without."], "caution": "The crystal's structure or ground state is in some doubt; see the notes after the results.", "structure": {"cell": {"a": 6.756}, "sites": [["Ca", "4a", 0, 0, 0], ["Ag", "4c", 0.25, 0.25, 0.25], ["Sb", "4b", 0.5, 0.5, 0.5]], "relaxed_in": "r²SCAN+rVV10", "starting_structure": "a calculated one from the Alexandria database"}, "values": {"electron_mass_mₑ": 0.38, "electron_density_of_states_mass_mₑ": 1.5, "effective_density_of_conduction_states_at_300_K_per_cm3": 4.5e+19, "conduction_bottom_at": "X", "distance_to_the_next_conduction_band_eV": 1.56, "hole_mass_mₑ": 0.19, "hole_density_of_states_mass_mₑ": 0.45, "effective_density_of_valence_states_at_300_K_per_cm3": 7.7e+18, "valence_top_at": "Γ", "distance_to_the_next_valence_band_eV": 0.0}, "measured": ["Measured on CaAgSb (Pnma): hole mass 0.5 m_e (polycrystal, 323 K, Seebeck and Hall data)."], "ground_state": {"method": "r²SCAN+rVV10", "program": "dft", "energy_above_hull_meV_per_atom": 69, "magnetic_order": "none"}, "notes_on_the_results": {"notes": ["Three bands meet at the valence top, to within 5 meV.", "The remaining notes are on the crystal's structure and ground state.", "The crystal lies 69 meV per atom above another structure of this formula, one built by analogy with a form of CaAgAs, in space group P-62m.", "Another structure of this formula, a measured one (COD 1509165) in space group Pnma, lies 61 meV per atom below the crystal.", "In r²SCAN+rVV10, a gap as narrow as this crystal's is often half the real one, or less."]}, "run_times": {"this_property": ["r²SCAN+rVV10 single point with band energies, 6 runs (3 atoms, 7×7×7 k-mesh): from 6 s (bands at 229 k-points) to 16 s (bands at 139 k-points) on 4 vCPUs (Intel Xeon), summing to 64 s.", "BoltzTraP2, band interpolation and Boltzmann transport (3 atoms, 4 bands, 470 irreducible k-points): 25 s on 4 vCPUs (AMD EPYC).", "Together these used 5.9 vCPU-minutes."]}}